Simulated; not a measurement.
{"formula": "Ag2Au9Ge", "space_group": "P4/mmm", "property": "electric field gradients and quadrupole couplings", "method": {"name": "r²SCAN", "program": "dft", "known_error": "These runs use's own PAW data, which differ from the ground state's."}, "notes": ["The gradients are for atoms at rest. Vzz is the tensor's principal value of largest size. A coupling is the size of eQVzz/h, for the isotope's tabulated quadrupole moment Q (Stone, IAEA, INDC(NDS)-0833, 2021). A site's number counts its element's sites in the structure's order.", "Spin–orbit coupling is left out, which can move the gradients at and beside Au. In our tests it moved some heavy elements' by next to nothing, and Bi's in Bi₂Se₃ by over half."], "caution": "Some of these results are doubtful; see the notes after them.", "values": {"sites": {"Ag": {"Vzz_1e21_V_per_m2": 0.4, "asymmetry": 0.0}, "Au1": {"Vzz_1e21_V_per_m2": -9.95, "asymmetry": 0.0, "Vzz_axis": "along c", "isotope": "197Au", "quadrupole_coupling_size_MHz": 132, "highest_NQR_line_MHz": 65.8}, "Au2": {"Vzz_1e21_V_per_m2": -4.93, "asymmetry": 0.08, "Vzz_axis": "at right angles to c", "isotope": "197Au", "quadrupole_coupling_size_MHz": 65.2, "highest_NQR_line_MHz": 32.6}, "Au3": {"Vzz_1e21_V_per_m2": -3.23, "asymmetry": 0.0, "Vzz_axis": "along c", "isotope": "197Au", "quadrupole_coupling_size_MHz": 42.7, "highest_NQR_line_MHz": 21.3}, "Au4": {"Vzz_1e21_V_per_m2": -6.61, "asymmetry": 0.08, "Vzz_axis": "at right angles to c", "isotope": "197Au", "quadrupole_coupling_size_MHz": 87.4, "highest_NQR_line_MHz": 43.7}, "Ge": {"Vzz_1e21_V_per_m2": 1.74, "asymmetry": 0.0, "isotope": "73Ge", "quadrupole_coupling_size_MHz": 8.25, "highest_NQR_line_MHz": 1.37}}}, "structure": {"cell": {"a": 4.108, "c": 12.491}, "sites": [["Ag", "2g", 0, 0, 0.3344], ["Au", "1c", 0.5, 0.5, 0], ["Au", "2e", 0, 0.5, 0.5], ["Au", "2h", 0.5, 0.5, 0.3347], ["Au", "4i", 0, 0.5, 0.1682], ["Ge", "1a", 0, 0, 0]], "relaxed_in": "r²SCAN", "starting_structure": "a calculated one from the Alexandria database"}, "ground_state": {"method": "r²SCAN", "program": "dft", "energy_above_hull_meV_per_atom": 60, "magnetic_order": "none"}, "notes_on_the_results": {"notes": ["At Au1, a coarser mesh of k-points changes the gradient by 7%.", "By Löwdin's projections in the DFT code, Au1's d orbitals hold 9.71 electrons, and dxy + dx²−y² − (dxz + dyz)/2 − dz² is −0.04, with z along the axis of Vzz; Au2's d orbitals hold 9.78 electrons, and dxy + dx²−y² − (dxz + dyz)/2 − dz² is +0.01, with z along the axis of Vzz; Au4's d orbitals hold 9.75 electrons, and dxy + dx²−y² − (dxz + dyz)/2 − dz² is −0.01, with z along the axis of Vzz. These counts move charge from anions to cations, so they compare only between sites with like neighbours, and to about 0.03 electron. A positive imbalance makes Vzz more positive, but uneven p orbitals, which aren't counted, often outweigh it.", "The gradient at Au1, Au2, Au3 and Au4 is less sure than the known error says. Those of linear gold(I) were 11 to 38% too small, and those of square-planar gold(III) up to 1.9 mm/s off, most of all where the measured one is near zero.", "At Ag and Ge, a coarser mesh of k-points may change the gradient by up to a quarter, or by 0.04 × 10²¹ V/m² where it is small."]}, "run_times": {"this_property": ["r²SCAN single point with electric field gradients (12 atoms, 968 k-points): 71 s on 4 vCPUs (Intel Xeon).", "r²SCAN single point with electric field gradients on a coarser k-mesh as a check (12 atoms, 432 k-points): 46 s on 4 vCPUs (Intel Xeon).", "r²SCAN single point (12 atoms, 432 k-points): 37 s on 4 vCPUs (Intel Xeon).", "Together these used 10 vCPU-minutes."]}}